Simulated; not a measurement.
{"formula": "SrV2O6", "space_group": "C2/c", "property": "elastic stiffness", "method": {"name": "r²SCAN, from the stresses under strains of about 1% with the atoms relaxed, at 0 K", "program": "dft", "known_error": "In our tests of r²SCAN on semiconductors and insulators without moments, the bulk modulus was typically 6% from the measured one (167 crystals), and the shear modulus 4%, mostly too high (57)."}, "notes": ["The constants are the independent ones, in Voigt's notation, with x along a and y in the plane of a and b.", "The first three moduli are a polycrystal's, as Hill's means of Reuss's and Voigt's bounds, and they give the sound speeds and the Debye temperature. The hydrostatic bulk modulus is a single crystal's, in the limit of zero pressure. The minimum conductivity is Cahill's estimate of what vibrations alone would carry in the same solid fully disordered, at high temperature, and isn't the crystal's.", "An elastically stable crystal can still have unstable vibrations.", "The remaining notes are on the crystal's structure and ground state.", "In our tests on thirteen oxides of pentavalent V, the gap in r²SCAN was from 13% narrower than the measured one to 30% wider, and more often wider."], "caution": "Some of these results are doubtful; see the notes after them.", "values": {"bulk_modulus_GPa": 29.3, "shear_modulus_GPa": 10.9, "young_modulus_GPa": 29.1, "poisson_ratio": 0.33, "elastically_stable": true, "elastic_constants_GPa": {"C11": 50.3, "C12": 33.4, "C13": 16.5, "C22": 38.3, "C23": 8.5, "C33": 68.9, "C44": 1.9, "C55": 13.0, "C66": 35.4, "C15": -6.7, "C25": -1.7, "C35": -2.8, "C46": -2.9}, "density_g_per_cm3": 2.98, "hydrostatic_bulk_modulus_GPa": 28.0, "bulk_modulus_bounds_GPa": [28.0, 30.5], "shear_modulus_bounds_GPa": [5.2, 16.7], "universal_anisotropy_index": 11, "bulk_over_shear_modulus": 2.68, "young_moduli_along_x_y_z_GPa": [18.1, 15.4, 63.1], "linear_compressibilities_along_x_y_z_per_TPa": [2.77, 21.4, 11.5], "longitudinal_sound_speed_km_per_s": 3.83, "transverse_sound_speed_km_per_s": 1.91, "mean_sound_speed_km_per_s": 2.15, "debye_temperature_K": 245, "minimum_lattice_thermal_conductivity_W_per_m_K": 0.63}, "structure": {"cell": {"a": 10.845, "b": 10.483, "c": 5.916, "beta": 109.01}, "sites": [["Sr", "4e", 0, 0.1231, 0.25], ["V", "8f", 0.2013, 0.4263, 0.2308], ["O", "8f", 0.1366, 0.0597, 0.6651], ["O", "8f", 0.1408, 0.4942, 0.45], ["O", "8f", 0.1598, 0.2757, 0.2019]], "relaxed_in": "r²SCAN", "starting_structure": "a calculated one from the Alexandria database"}, "ground_state": {"method": "r²SCAN", "program": "dft", "energy_above_hull_meV_per_atom": 22, "magnetic_order": "none"}, "notes_on_the_results": {"notes": ["The crystal is so anisotropic that its polycrystal's shear modulus, and what follows from that, is only a rough guide.", "The remaining notes are on the crystal's structure and ground state.", "The crystal lies 22 meV per atom above another structure of this formula, a measured one (COD 1540209) in space group Pnma."]}, "run_times": {"this_property": ["r²SCAN relaxation in a fixed cell for the elastic constants, 9 runs (18 atoms, 60 k-points): from 13 s (6 steps) to 31 s (7 steps) on 16 vCPUs (AMD EPYC), summing to 2.9 min."]}}